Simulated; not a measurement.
{"material": "amorphous SiO₂/largely crystalline HfO₂ with an oxide layer of 75% In and 25% V", "family": "dipole layers between amorphous silica and largely crystalline hafnia", "design": {"dopant": "In", "codopant": "V", "share": 25}, "added_cations_1e14_per_cm2": {"In": 5.44, "V": 1.81}, "method": "Learned potentials made this structure. NEP89 quenched the two films, and PET-MAD relaxed them, and then, with every mass set to 25 u, melted the middle of the stack at 5000 K, held it at 3200 K for 4.5 ps, cooled it to 1400 K in 9 ps and then to 100 K, and relaxed it. r²SCAN at 500 eV (PAW, Γ point, dipole correction) then relaxed it for up to 12 steps, towards 0.12 eV/Å. Atoms tagged 0 stayed where the potentials put them, and those tagged 2 moved as one body. The undoped stacks' and crystalline oxides' values were calculated beforehand in the DFT code, with the same PAW files. A threshold shift is the vacuum step of a blank, which is the same stack with a layer of HfO₂, less this stack's.", "check_against_measurements": "This method missed its check: for six elements, differences between mean shifts were 0.32 V off, where 0.25 was allowed and predicting no change gives 0.44. That supports a large change's direction, and not its size. The other quantities are unchecked. No measured shift was compared for In. No measured shift was compared for V.", "limits": "There is no silicon channel, gate metal or fixed charge, and the layer was put at the interface by hand. The potentials have no explicit long-range electrostatics. PET-MAD's energies favour large dipoles more than r²SCAN's do, so it probably exaggerates differences between layers. The slab's free faces can set its gap. The melt's height is fixed by an assumed volume for each oxide, which the added thickness mostly repeats.", "note": "This is one small glass. Its step scatters from glass to glass by 0.6 to 1.2 V, depending on the layer, so only the mean of many is a prediction. A state's shares are as the DFT code divides it among the atoms, and another division would give other shares.", "zero_of_the_shifts": "The blank only adds HfO₂ to HfO₂, which should shift nothing, yet its vacuum step lies 0.26 ± 0.05 V from that of the stack with no layer, for an unknown cause. So the zero of these shifts is unsure by about that much, and those from the blank were mostly more negative than the measured ones. This layer's mean shift is negative from the blank and positive from the stack with no layer, so the calculation doesn't show which way it moves a threshold.", "threshold_shift_of_all_cells_V": {"mean": -0.093, "standard_error": 0.066, "cells": 123, "mean_from_the_stack_with_no_layer": 0.174}, "r2SCAN": {"vacuum_step_hafnia_less_silica_eV": -2.502, "slab_gap_eV": 2.307, "highest_filled_state_shares": {"O": 0.96, "Si": 0.03, "Hf": 0.0, "V": 0.0, "In": 0.01}, "lowest_empty_state_shares": {"O": 0.31, "Si": 0.02, "Hf": 0.02, "V": 0.5, "In": 0.15}, "threshold_shift_V": 1.137, "largest_force_left_eV_per_angstrom": 0.119, "dopants": {"In": {"effective_coordination_number": 4.56, "oxygen_bond_angstrom": 2.123, "share_of_its_oxygens_on_Si": 0.42, "share_of_its_oxygens_on_Hf": 0.58}, "V": {"effective_coordination_number": 3.94, "oxygen_bond_angstrom": 1.723, "share_of_its_oxygens_on_Si": 0.38, "share_of_its_oxygens_on_Hf": 0.12}}, "Si_O_Si_bridges": 39, "oxygens_on_one_Si": 18, "O_O_bonds": 0}, "structure_from_the_learned_potentials": {"cell_angstrom": [10.5, 10.5, 30.0], "elements": "O O O O O Si Si O Si Si Si Si O O O O O O Si O O O Si O Si Si O Si Si O O O O O O Si O O O O Si O O O O Si Si Si O O O Si Si Si O O O O O O O Si O O O Si O O Si Si O O Hf O O O Hf Hf O O O O Hf O O Hf O O Hf O Hf O O O Hf O O O O O Hf Hf O O O O O O O Hf O O O O O O O Hf Hf Hf Hf O O O O O Hf O O Hf Hf O O Hf Hf O O Hf Hf O Hf Hf O O V O O In O In In O O In O O O O O In O In O V O O", "tags": "0001110111010010110000111011001110100011000101001010110000100111100011111221121121211121112222111222211222222112111211222111222222121121121112211111111111111111111111", "positions_angstrom": [[0.65, 7.372, 8.939], [7.923, 1.244, 9.168], [8.606, 9.774, 6.155], [5.775, 8.665, 14.846], [3.052, 0.228, 11.259], [7.723, 6.924, 10.347], [7.054, 9.508, 6.598], [6.361, 7.477, 11.008], [8.089, 2.822, 9.491], [4.43, 4.257, 14.974], [3.577, 5.791, 7.53], [0.677, 6.484, 14.813], [9.646, 9.429, 8.463], [1.666, 3.479, 5.603], [8.937, 8.04, 10.458], [0.365, 2.667, 7.701], [5.956, 3.672, 15.15], [0.941, 2.112, 15.085], [6.63, 6.561, 7.333], [2.725, 1.775, 7.225], [2.504, 6.864, 6.931], [7.392, 6.573, 8.778], [10.026, 2.297, 15.897], [0.769, 1.401, 11.61], [5.712, 3.465, 11.494], [6.426, 0.661, 8.905], [5.479, 0.373, 10.158], [6.975, 2.624, 15.845], [10.016, 9.482, 6.895], [9.395, 3.806, 5.83], [1.474, 6.294, 16.212], [8.399, 5.622, 11.013], [1.78, 3.914, 10.788], [0.58, 0.2, 6.712], [6.569, 4.097, 12.671], [1.262, 1.297, 7.714], [8.175, 3.65, 8.143], [7.003, 2.709, 5.904], [6.755, 3.159, 10.29], [4.517, 4.296, 10.738], [0.353, 3.848, 6.554], [1.536, 0.612, 9.143], [5.041, 6.431, 7.622], [5.14, 10.117, 12.682], [3.737, 4.37, 6.784], [3.049, 6.212, 13.098], [5.783, 1.675, 6.213], [3.136, 2.977, 6.219], [9.536, 3.016, 10.226], [4.432, 2.27, 5.486], [0.686, 8.072, 14.441], [7.929, 3.869, 6.557], [3.067, 4.926, 10.471], [1.54, 0.246, 10.705], [6.676, 9.743, 8.171], [6.801, 7.912, 6.428], [5.627, 1.62, 7.848], [6.175, 0.134, 5.772], [9.697, 5.708, 14.836], [0.434, 5.36, 7.171], [0.163, 8.031, 6.478], [10.244, 8.53, 9.679], [0.702, 9.352, 10.742], [6.516, 4.281, 20.039], [1.607, 5.763, 13.669], [0.928, 6.899, 7.384], [2.892, 5.455, 8.962], [7.207, 5.324, 6.446], [4.648, 0.588, 11.531], [2.546, 1.956, 15.538], [4.904, 2.126, 11.975], [3.434, 2.994, 14.673], [10.244, 2.144, 18.897], [1.545, 0.17, 22.501], [10.29, 8.276, 24.511], [6.86, 6.652, 20.759], [5.199, 9.99, 16.344], [3.292, 1.587, 22.984], [8.51, 8.692, 18.996], [7.347, 3.335, 17.285], [6.794, 0.217, 24.456], [10.218, 1.23, 20.802], [10.29, 6.836, 22.988], [9.937, 1.016, 16.879], [5.034, 9.913, 18.316], [8.412, 5.292, 20.362], [5.041, 7.95, 22.697], [3.311, 9.416, 20.36], [1.619, 10.36, 20.48], [4.904, 6.779, 18.632], [5.042, 9.423, 24.086], [8.553, 5.422, 22.502], [3.292, 0.218, 24.457], [8.539, 7.948, 22.7], [3.019, 2.525, 19.016], [3.21, 1.459, 20.838], [2.955, 6.172, 11.491], [6.788, 8.276, 24.514], [5.041, 2.701, 22.694], [6.793, 5.466, 24.456], [5.042, 4.173, 24.085], [1.735, 5.332, 20.369], [0.002, 9.134, 20.415], [10.295, 5.467, 24.461], [3.292, 5.468, 24.459], [3.293, 8.278, 24.512], [8.553, 0.17, 22.502], [1.544, 5.42, 22.502], [10.294, 0.216, 24.459], [10.352, 7.657, 18.995], [3.605, 8.372, 16.45], [8.542, 2.699, 22.699], [1.697, 6.601, 18.824], [10.319, 6.249, 20.798], [3.287, 6.524, 20.971], [1.541, 7.948, 22.701], [9.033, 6.054, 18.58], [3.16, 6.614, 17.258], [3.29, 6.838, 22.986], [6.789, 6.837, 22.988], [1.542, 9.423, 24.087], [3.132, 0.394, 15.349], [6.863, 1.377, 20.886], [8.691, 8.669, 15.132], [5.047, 0.174, 22.501], [10.294, 3.026, 24.508], [8.542, 9.422, 24.086], [6.79, 3.027, 24.51], [1.545, 2.699, 22.697], [1.544, 4.172, 24.086], [8.487, 10.241, 20.441], [3.294, 3.026, 24.511], [5.016, 1.924, 19.029], [5.015, 5.668, 20.312], [6.791, 1.589, 22.986], [8.409, 0.98, 18.85], [7.211, 6.883, 13.705], [8.545, 4.172, 24.086], [4.92, 0.116, 20.263], [6.577, 9.424, 20.491], [6.956, 2.527, 19.201], [10.293, 1.585, 22.985], [5.043, 5.423, 22.5], [1.177, 3.536, 19.577], [0.321, 3.089, 11.358], [4.226, 5.235, 13.676], [0.254, 8.68, 17.434], [9.006, 9.674, 16.977], [3.56, 4.407, 19.591], [8.822, 5.076, 16.745], [5.575, 8.147, 12.719], [10.113, 3.771, 12.667], [8.868, 3.459, 19.708], [2.42, 8.986, 14.824], [6.289, 1.175, 16.011], [2.806, 2.399, 17.066], [4.052, 5.14, 16.288], [6.953, 9.056, 16.916], [3.524, 7.742, 13.435], [6.448, 8.175, 18.784], [1.49, 1.027, 18.861], [8.302, 5.164, 12.966], [10.167, 3.472, 17.047], [7.299, 7.747, 15.229], [7.322, 6.469, 16.391], [8.544, 2.578, 15.148]]}, "structure_after_r2SCAN": {"cell_angstrom": [10.5, 10.5, 30.0], "elements": "O O O O O Si Si O Si Si Si Si O O O O O O Si O O O Si O Si Si O Si Si O O O O O O Si O O O O Si O O O O Si Si Si O O O Si Si Si O O O O O O O Si O O O Si O O Si Si O O Hf O O O Hf Hf O O O O Hf O O Hf O O Hf O Hf O O O Hf O O O O O Hf Hf O O O O O O O Hf O O O O O O O Hf Hf Hf Hf O O O O O Hf O O Hf Hf O O Hf Hf O O Hf Hf O Hf Hf O O V O O In O In In O O In O O O O O In O In O V O O", "tags": "0001110111010010110000111011001110100011000101001010110000100111100011111221121121211121112222111222211222222112111211222111222222121121121112211111111111111111111111", "positions_angstrom": [[0.65, 7.372, 8.939], [7.923, 1.244, 9.168], [8.606, 9.774, 6.155], [5.552, 8.526, 14.913], [3.03, 0.229, 11.242], [7.702, 6.913, 10.352], [7.054, 9.508, 6.598], [6.342, 7.448, 11.038], [8.082, 2.819, 9.488], [4.175, 4.001, 15.049], [3.577, 5.791, 7.53], [0.468, 6.264, 14.849], [9.646, 9.429, 8.463], [1.666, 3.479, 5.603], [8.929, 8.011, 10.457], [0.365, 2.667, 7.701], [5.694, 3.392, 15.206], [0.67, 1.863, 15.192], [6.63, 6.561, 7.333], [2.725, 1.775, 7.225], [2.504, 6.864, 6.931], [7.392, 6.573, 8.778], [9.758, 2.05, 16.006], [0.715, 1.348, 11.623], [5.681, 3.404, 11.517], [6.426, 0.661, 8.905], [5.483, 0.368, 10.161], [6.703, 2.362, 15.94], [10.016, 9.482, 6.895], [9.395, 3.806, 5.83], [1.23, 6.013, 16.256], [8.361, 5.606, 11.037], [1.764, 3.825, 10.745], [0.58, 0.2, 6.712], [6.469, 4.063, 12.735], [1.262, 1.297, 7.714], [8.175, 3.65, 8.143], [7.003, 2.709, 5.904], [6.785, 3.146, 10.352], [4.484, 4.194, 10.716], [0.353, 3.848, 6.554], [1.536, 0.612, 9.143], [5.041, 6.431, 7.622], [5.07, 9.997, 12.649], [3.737, 4.37, 6.784], [2.898, 6.021, 13.145], [5.783, 1.675, 6.213], [3.136, 2.977, 6.219], [9.543, 3.0, 10.203], [4.432, 2.27, 5.486], [0.452, 7.863, 14.539], [7.929, 3.869, 6.557], [3.043, 4.846, 10.448], [1.519, 0.225, 10.695], [6.676, 9.743, 8.171], [6.801, 7.912, 6.428], [5.627, 1.62, 7.848], [6.175, 0.134, 5.772], [9.481, 5.504, 14.858], [0.434, 5.36, 7.171], [0.163, 8.031, 6.478], [10.23, 8.515, 9.674], [0.697, 9.326, 10.741], [6.207, 3.93, 20.126], [1.426, 5.622, 13.682], [0.928, 6.899, 7.384], [2.892, 5.455, 8.962], [7.207, 5.324, 6.446], [4.628, 0.53, 11.526], [2.272, 1.706, 15.638], [4.917, 2.049, 12.018], [3.162, 2.746, 14.779], [9.96, 1.838, 19.005], [1.242, -0.202, 22.609], [9.986, 7.903, 24.619], [6.555, 6.289, 20.883], [4.92, 9.734, 16.466], [2.989, 1.214, 23.092], [8.192, 8.322, 19.162], [7.056, 3.069, 17.388], [6.49, -0.155, 24.564], [9.912, 0.886, 20.9], [9.987, 6.463, 23.096], [9.687, 0.783, 17.014], [4.723, 9.581, 18.433], [8.102, 4.937, 20.459], [4.737, 7.578, 22.805], [3.002, 9.078, 20.471], [1.317, 10.027, 20.582], [4.606, 6.445, 18.742], [4.738, 9.051, 24.194], [8.249, 5.049, 22.61], [2.988, -0.155, 24.565], [8.235, 7.575, 22.808], [2.724, 2.193, 19.125], [2.905, 1.114, 20.952], [2.901, 6.032, 11.538], [6.484, 7.904, 24.622], [4.738, 2.329, 22.802], [6.49, 5.094, 24.564], [4.738, 3.8, 24.193], [1.434, 5.006, 20.46], [-0.288, 8.79, 20.521], [9.991, 5.094, 24.569], [2.988, 5.096, 24.567], [2.989, 7.905, 24.62], [8.249, -0.202, 22.61], [1.24, 5.048, 22.61], [9.99, -0.157, 24.567], [10.038, 7.319, 19.098], [3.346, 8.081, 16.532], [8.238, 2.326, 22.807], [1.389, 6.266, 18.907], [10.014, 5.903, 20.905], [2.986, 6.177, 21.077], [1.238, 7.576, 22.809], [8.72, 5.708, 18.687], [2.883, 6.33, 17.343], [2.987, 6.465, 23.094], [6.486, 6.465, 23.096], [1.238, 9.05, 24.195], [2.868, 0.15, 15.453], [6.581, 1.035, 20.977], [8.432, 8.536, 15.244], [4.743, -0.198, 22.609], [9.99, 2.654, 24.617], [8.239, 9.049, 24.194], [6.486, 2.655, 24.618], [1.241, 2.326, 22.805], [1.241, 3.8, 24.194], [8.179, 9.895, 20.552], [2.99, 2.654, 24.619], [4.714, 1.585, 19.143], [4.712, 5.322, 20.414], [6.487, 1.216, 23.094], [8.114, 0.602, 18.924], [7.013, 6.775, 13.752], [8.242, 3.8, 24.194], [4.614, -0.232, 20.366], [6.264, 9.081, 20.601], [6.654, 2.187, 19.276], [9.99, 1.213, 23.093], [4.739, 5.05, 22.608], [0.879, 3.209, 19.679], [0.298, 3.035, 11.355], [3.996, 4.981, 13.756], [-0.093, 8.368, 17.55], [8.702, 9.454, 17.141], [3.257, 4.067, 19.71], [8.547, 4.832, 16.782], [5.419, 8.024, 12.725], [10.07, 3.719, 12.65], [8.553, 3.097, 19.829], [2.218, 8.736, 14.875], [6.007, 0.924, 16.169], [2.508, 2.136, 17.175], [3.806, 4.879, 16.37], [6.664, 8.792, 17.049], [3.38, 7.547, 13.513], [6.15, 7.842, 18.869], [1.202, 0.704, 18.97], [8.211, 5.103, 12.966], [9.881, 3.241, 17.14], [7.064, 7.581, 15.288], [7.112, 6.276, 16.442], [8.274, 2.295, 15.262]]}, "run_times": ["melt and quench of 2 cells with the learned potential PET-MAD, 64 runs (166 atoms): 2,128 to 5,548 s each on 4 vCPUs (AMD EPYC, Intel Xeon).", "r²SCAN relaxation, 127 runs (166 atoms): 118 to 1,987 s each on 16 vCPUs (AMD EPYC, Intel Xeon).", "HSE06 single point, 4 runs (166 atoms): 522 to 996 s each on 16 vCPUs (AMD EPYC, Intel Xeon)."]}